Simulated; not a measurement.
{"conductor": "NiSi (MnP type)", "space_group": "Pnma (62)", "shape": "a free-standing (010) film", "atoms_in_the_bare_cut's_repeat": "Ni14Si14", "cover_on_the_upper_face": "Cl", "nominal_thickness_nm_at_r²SCAN's_lattice": 1.17, "series": ["The (010) films of NiSi (MnP type), with Cl on the upper face", "Covers on the 1.17 nm (010) film of NiSi (MnP type)"], "about": "The ballistic conductance counts the channels that are open along the current, with the atoms at rest. It's the most that this perfect periodic structure could pass, with ideal contacts, and isn't a resistivity: a real line conducts far less once it's longer than a mean free path, and roughness can scatter its surface's states most.", "method": "Plane-wave PAW DFT in VASP, in r²SCAN, PBEsol and RPBE, at 450 eV, with the datasets Si, Cl and Ni, about 13 Å of vacuum and no dipole correction. The structure is r²SCAN's, and in PBEsol and RPBE it's scaled evenly to that method's own bulk volume, without being relaxed again. The self-consistent run, which gives the work function, has a Gaussian smearing of 0.06 eV, and k-points that span 60 Å or more. In its fixed potential we took the bands and their slopes at 162 k-points in r²SCAN. Our own script then continued each level linearly across its cell of that mesh, found the chemical potential at 300 K, and averaged the number of open channels over the electrons' energies. The bulk's values are calculated likewise, along the same direction. The nominal thickness is that of a layer that holds the conductor's atoms at the bulk's mean volume for an atom. The adsorption energy is over the bare film and half of a molecule of Cl2, at 0 K and with no zero-point energy, so a negative one binds. 1 fΩ m² is 10⁻¹⁵ Ω m², and one quantum is 77.5 µS.", "structure_found_by": "It's a flat cut through the crystal. It keeps r²SCAN's bulk lattice along its plane, in the shortest repeat. PBEsol relaxed all its atoms, both as cut and from a shaken start with no symmetry. The shaken one ended no lower, to within 9 meV, so r²SCAN then relaxed the other. Longer repeats and other packings weren't searched, so it needn't be the lowest form, and a real film might reconstruct or break up. One Cl atom in each repeat was then set on the upper face at 6 places in turn, and the whole film was shaken and relaxed in PBEsol. Those ended up to 0.48 eV apart, and r²SCAN relaxed the lowest, in any symmetry that it nearly had and that cost it no energy. Other coverages, other orders and starts beneath the face weren't tried. The cover has one atom in each repeat of the bare film, or 3.5 per nm². It's perfectly ordered, so it changes the bands but scatters nothing. Its atoms lie 5.1 Å apart, in rows that are 5.6 Å apart and run at 0° to [100] and 90° to [001]. r²SCAN's relaxation has 0.1 eV of smearing, and k-points that span 40 Å or more. With those it also tried a start with parallel moments and one with mixed signs. No moment of 0.1 μB stayed that lowers the cell by 3 meV, so the final runs start with no spin.", "tests": "Our sums gave free electrons' exact conductance within 1% in one, two and three dimensions, but they can miscount at a node or a small gap, usually upwards, unless the mesh there is very fine. Several metals' bulk conductances are within about 1% of those that a second code, our DFT code, gave by another method, and CoSi's and CuAl2's within 3%. A finer mesh moved most tested bulks' by at most about 1%. In seven films, of Cu, Ru, Mo, NiAl, MoP, CoSi and NbAs, a cutoff of 600 eV, 5 Å more vacuum, denser k-points or a finer mesh for the bands moved r²SCAN's conductance by at most 1.1%, its excess energy by 0.4% and its work function by 0.03 eV (0.7%). ", "lab_check": "The conductance hasn't been checked against measurements. The work functions missed our check, on 24 clean faces of ten elements, in films of 1.5 nm or more, against Derry, Kern and Worth's recommended values (as arXiv:1902.07811 quotes them). On average r²SCAN's were 0.28 eV (5.9%) off, PBEsol's 0.20 eV (4.2%) and RPBE's 0.41 eV (8.7%), mostly too low, where our mark was 5%. Their changes between faces were 38 to 43% off, against a mark of 35%, though about 89% had the right sign.", "results": {"r²SCAN": {"ballistic_conductance_along": {"[100]": {"in_quanta_of_2e2_over_h_per_nm_of_width": 7.76, "per_area_of_the_cross_section_per_fOhm_m2": 0.515, "the_bulk's_per_fOhm_m2": 0.647, "over_the_bulk's": 0.795, "over_the_bare_film's": 0.862, "quanta_with_the_chemical_potential_shifted_by_eV": {"-0.2": 7.22, "-0.1": 7.65, "+0.1": 8.8, "+0.2": 8.5}, "conductivity_over_the_bulk's_if_all_states_had_one_lifetime": 0.533}, "[001]": {"in_quanta_of_2e2_over_h_per_nm_of_width": 5.98, "per_area_of_the_cross_section_per_fOhm_m2": 0.397, "the_bulk's_per_fOhm_m2": 0.502, "over_the_bulk's": 0.789, "over_the_bare_film's": 0.889, "quanta_with_the_chemical_potential_shifted_by_eV": {"-0.2": 5.65, "-0.1": 5.91, "+0.1": 6.32, "+0.2": 5.36}, "conductivity_over_the_bulk's_if_all_states_had_one_lifetime": 0.467}}, "density_of_states_at_the_chemical_potential_per_eV_and_atom_of_the_conductor": 0.301, "the_bulk's_density_of_states": 0.248, "mean_of_the_two_faces'_work_functions_eV": 4.97, "adsorption_energy_eV_per_atom": -2.28}, "PBEsol": {"lengths_scaled_by": 0.9976, "ballistic_conductance_along": {"[100]": {"in_quanta_of_2e2_over_h_per_nm_of_width": 7.79, "per_area_of_the_cross_section_per_fOhm_m2": 0.518, "the_bulk's_per_fOhm_m2": 0.654, "over_the_bulk's": 0.791, "over_the_bare_film's": 0.863, "quanta_with_the_chemical_potential_shifted_by_eV": {"-0.2": 7.31, "-0.1": 7.7, "+0.1": 8.9, "+0.2": 8.53}, "conductivity_over_the_bulk's_if_all_states_had_one_lifetime": 0.528}, "[001]": {"in_quanta_of_2e2_over_h_per_nm_of_width": 6.13, "per_area_of_the_cross_section_per_fOhm_m2": 0.407, "the_bulk's_per_fOhm_m2": 0.511, "over_the_bulk's": 0.797, "over_the_bare_film's": 0.892, "quanta_with_the_chemical_potential_shifted_by_eV": {"-0.2": 5.77, "-0.1": 5.95, "+0.1": 6.34, "+0.2": 5.5}, "conductivity_over_the_bulk's_if_all_states_had_one_lifetime": 0.473}}, "density_of_states_at_the_chemical_potential_per_eV_and_atom_of_the_conductor": 0.319, "the_bulk's_density_of_states": 0.258, "mean_of_the_two_faces'_work_functions_eV": 4.96, "adsorption_energy_eV_per_atom": -2.11}, "RPBE": {"lengths_scaled_by": 1.0158, "ballistic_conductance_along": {"[100]": {"in_quanta_of_2e2_over_h_per_nm_of_width": 7.6, "per_area_of_the_cross_section_per_fOhm_m2": 0.496, "the_bulk's_per_fOhm_m2": 0.637, "over_the_bulk's": 0.779, "over_the_bare_film's": 0.851, "quanta_with_the_chemical_potential_shifted_by_eV": {"-0.2": 7.07, "-0.1": 7.44, "+0.1": 8.72, "+0.2": 8.29}, "conductivity_over_the_bulk's_if_all_states_had_one_lifetime": 0.514}, "[001]": {"in_quanta_of_2e2_over_h_per_nm_of_width": 6.11, "per_area_of_the_cross_section_per_fOhm_m2": 0.399, "the_bulk's_per_fOhm_m2": 0.49, "over_the_bulk's": 0.814, "over_the_bare_film's": 0.897, "quanta_with_the_chemical_potential_shifted_by_eV": {"-0.2": 5.82, "-0.1": 5.89, "+0.1": 6.08, "+0.2": 5.37}, "conductivity_over_the_bulk's_if_all_states_had_one_lifetime": 0.513}}, "density_of_states_at_the_chemical_potential_per_eV_and_atom_of_the_conductor": 0.33, "the_bulk's_density_of_states": 0.276, "mean_of_the_two_faces'_work_functions_eV": 4.83, "adsorption_energy_eV_per_atom": -1.92}}, "agreement_on_the_conductance_per_area": {"[100]": {"range_across_methods_as_percent_of_their_mean": 4, "it_is": "below the bulk's in every method"}, "[001]": {"range_across_methods_as_percent_of_their_mean": 3, "it_is": "below the bulk's in every method"}}, "inside_the_film": {"about": "In r²SCAN. The shares of the conductance along [100] weigh each state by its projections on the atoms' spheres, which favour d orbitals.", "layers": 7, "spacings_of_the_top_layers_in_the_bulk_and_here_A": [[1.669, 1.517], [1.669, 1.66], [1.669, 1.66]], "the_cover": {"atoms_per_nm2": 3.5, "height_over_the_conductor's_highest_atom_A": 1.96, "bonds_within_1.25_times_its_shortest_A": {"Si": [2.1]}, "percent_of_the_conductance": 0.7}, "percent_of_the_conductance_by_layer_from_the_top": [["Ni2Si2", 16.0], ["Ni2Si2", 12.7], ["Ni2Si2", 12.5], ["Ni2Si2", 12.6], ["Ni2Si2", 12.6], ["Ni2Si2", 14.0], ["Ni2Si2", 18.9]]}, "structure_in_r²SCAN": {"repeat_A": [[5.1166, 0.0, 0.0], [0.0, 5.5713, 0.0]], "currents'_directions": {"[100]": [1.0, 0.0, 0.0], "[001]": [0.0, -1.0, 0.0]}, "atoms_A": [["Si", 3.506, -2.468, 7.581], ["Si", 0.953, -0.449, 7.583], ["Ni", 2.683, 0.987, 7.657], ["Ni", 0.122, -3.906, 7.658], ["Si", 4.242, 0.4, 9.191], ["Si", 1.685, -3.318, 9.187], ["Ni", 5.138, -1.785, 9.19], ["Ni", 2.579, -1.131, 9.2], ["Si", 3.532, -2.4, 10.842], ["Si", 0.969, -0.517, 10.842], ["Ni", 2.658, 0.985, 10.888], ["Ni", 0.102, -3.903, 10.883], ["Si", 4.261, 0.385, 12.527], ["Si", 1.698, -3.297, 12.526], ["Ni", 5.127, -1.793, 12.511], ["Ni", 2.566, -1.119, 12.506], ["Si", 3.532, -2.386, 14.173], ["Si", 0.971, -0.537, 14.197], ["Ni", 2.653, 0.988, 14.165], ["Ni", 0.096, -3.896, 14.174], ["Si", 4.236, 0.37, 15.803], ["Si", 1.708, -3.254, 15.82], ["Ni", 5.11, -1.787, 15.882], ["Ni", 2.579, -1.136, 15.843], ["Si", 3.528, -2.452, 17.511], ["Si", 0.975, -0.396, 17.352], ["Ni", 2.696, 1.015, 17.274], ["Ni", 0.134, -3.905, 17.28], ["Cl", -1.808, 3.841, 19.466]]}, "run_times": ["r²SCAN relaxation of a bulk crystal, in VASP, 2 runs (8 atoms): 88 to 351 s each on 16 vCPUs (AMD EPYC).", "r²SCAN bands of a bulk crystal, in VASP (8 atoms): 718 s on 32 vCPUs (AMD EPYC).", "PBEsol relaxation of a bulk crystal, in VASP, which ended unfinished (8 atoms): 273 s on 16 vCPUs (AMD EPYC).", "PBEsol relaxation of a bulk crystal, in VASP (8 atoms): 122 s on 16 vCPUs (AMD EPYC).", "PBEsol bands of a bulk crystal, in VASP (8 atoms): 364 s on 32 vCPUs (AMD EPYC).", "RPBE relaxation of a bulk crystal, in VASP, which ended unfinished (8 atoms): 314 s on 16 vCPUs (AMD EPYC).", "RPBE relaxation of a bulk crystal, in VASP (8 atoms): 87 s on 16 vCPUs (AMD EPYC).", "RPBE bands of a bulk crystal, in VASP (8 atoms): 421 s on 32 vCPUs (AMD EPYC).", "PBEsol relaxation of a film, in VASP, 9 runs (28 to 29 atoms): 289 to 2,952 s each on 32 vCPUs (AMD EPYC, Intel Xeon).", "r²SCAN relaxation of a film, in VASP, 2 runs (28 to 29 atoms): 630 to 2,343 s each on 32 vCPUs (AMD EPYC, Intel Xeon).", "r²SCAN single point of a film, in VASP, 5 runs (28 to 29 atoms): 1,008 to 1,648 s each on 32 vCPUs (AMD EPYC, Intel Xeon).", "r²SCAN bands of a film, in VASP, 2 runs (28 to 29 atoms): 1,847 to 4,160 s each on 32 vCPUs (AMD EPYC, Intel Xeon).", "r²SCAN single point of a bulk crystal, in VASP (8 atoms): 231 s on 16 vCPUs (AMD EPYC).", "PBEsol bands of a film, in VASP, 2 runs (28 to 29 atoms): 758 to 1,913 s each on 32 vCPUs (Intel Xeon).", "PBEsol single point of a bulk crystal, in VASP (8 atoms): 307 s on 16 vCPUs (AMD EPYC).", "RPBE bands of a film, in VASP, 2 runs (28 to 29 atoms): 1,092 to 2,773 s each on 32 vCPUs (AMD EPYC).", "RPBE single point of a bulk crystal, in VASP (8 atoms): 152 s on 16 vCPUs (AMD EPYC).", "PBEsol relaxation of a film, in VASP, which ended unfinished (29 atoms): 4,679 s on 32 vCPUs (AMD EPYC).", "r²SCAN relaxation of a molecule, in VASP, 2 runs (2 atoms): 20 to 36 s each on 16 vCPUs (Intel Xeon).", "r²SCAN single point of a molecule, in VASP (2 atoms): 18 s on 16 vCPUs (AMD EPYC).", "PBEsol single point of a film, in VASP (28 atoms): 309 s on 32 vCPUs (AMD EPYC).", "PBEsol relaxation of a molecule, in VASP, 2 runs (2 atoms): 10 to 11 s each on 16 vCPUs (Intel Xeon).", "PBEsol single point of a molecule, in VASP (2 atoms): 6 s on 16 vCPUs (Intel Xeon).", "RPBE single point of a film, in VASP (28 atoms): 520 s on 32 vCPUs (AMD EPYC).", "RPBE relaxation of a molecule, in VASP, 2 runs (2 atoms): 8 to 14 s each on 16 vCPUs (AMD EPYC).", "RPBE single point of a molecule, in VASP (2 atoms): 9 s on 16 vCPUs (AMD EPYC)."]}